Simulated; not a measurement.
{"formula": "Ba3Mn2Ge4O14", "space_group": "C2", "property": "refractive index and optical absorption", "method": {"name": "r²SCAN+U by independent particles, moved to HSE06's gap, without excitons, local fields, phonons or spin–orbit coupling", "program": "dft", "known_error": "We have no test on magnets, and in our tests on 54 other crystals with direct gaps over 1.2 eV, it missed the refractive index measured below the gap by 3% on average."}, "notes": ["In a magnet one shift for all transitions is crude, and those within an ion's own shell, which colour many such crystals, are missing.", "The onsets share the error of HSE06's gap. In our tests on 44 magnetic insulators of 3d metals, HSE06 missed the measured gap, mostly an edge of absorption, by 0.7 eV on average, and was usually too wide.", "Coordinates of k are in the reciprocal axes of the conventional cell.", "The remaining notes are on the crystal's structure and ground state.", "In our tests on oxides, the gap in r²SCAN with a U missed measured ones by 0.5 eV on average, and was about as often too wide as too narrow.", "r²SCAN+U can choose the wrong magnetic order, or give one to a crystal that really has none."], "caution": "The crystal's structure or ground state is in some doubt; see the notes after the results.", "values": {"refractive_index_at_long_wavelengths": 1.83, "electronic_permittivity": 3.36, "refractive_index_at_589_nm": 1.87, "refractive_index_at_589_nm_by_polarisation": {"nearly perpendicular to the bc plane": 1.83, "along b": 1.85, "at 4° from c": 1.93}, "birefringence_at_long_wavelengths": 0.079, "birefringence_at_589_nm": 0.093, "abbe_number": 31, "onset_of_direct_absorption_at_1_per_μm_eV": 3.51, "onset_above_band_gap_eV": 0.28, "onset_of_direct_absorption_at_10_per_μm_eV": 4.59, "direct_absorption_at_589_nm_per_μm": 0, "efficiency_of_an_ideal_solar_cell_0.5_μm_thick_by_direct_absorption_percent": 1.3}, "structure": {"cell": {"a": 15.162, "b": 8.155, "c": 5.404, "beta": 93.54}, "sites": [["Ba", "2a", 0, 0, 0], ["Ba", "4c", 0.2044, 0.6716, 0.9851], ["Mn", "2a", 0, 0.4705, 0], ["Mn", "2b", 0, 0.6573, 0.5], ["Ge", "4c", 0.1267, 0.349, 0.4575], ["Ge", "4c", 0.1667, 0.9653, 0.5107], ["O", "4c", 0.0566, 0.6354, 0.2015], ["O", "4c", 0.059, 0.2946, 0.2004], ["O", "4c", 0.088, 0.8471, 0.6449], ["O", "4c", 0.0942, 0.4916, 0.6705], ["O", "4c", 0.1557, 0.1685, 0.6333], ["O", "4c", 0.1747, 0.9644, 0.1961], ["O", "4c", 0.2294, 0.4084, 0.3301]], "relaxed_in": "r²SCAN+U (U = 1.7 eV on Mn)", "starting_structure": "a guess, made by putting other elements into another crystal's structure, and relaxing or resizing it with learned potentials"}, "ground_state": {"method": "r²SCAN+U", "program": "dft", "energy_above_hull_meV_per_atom": 0, "magnetic_order": "ferromagnetic", "kind_of_order_is_decided_in_this_method": false}, "notes_on_the_results": {"notes": ["Every transition is moved up by 1.45 eV, which makes the least direct gap 3.23 eV, as in HSE06. That is also its band gap, to within 0.02 eV.", "The transition across r²SCAN+U's least direct gap, at the zone-boundary point k = (0, 0, 0.5), is weak: its Kane energy 2|p|²/m is 0.02 eV, as a mean over polarisations. No transition at that point up to 3.0 eV higher has a mean Kane energy of 1 eV.", "Some polarisation reaches 1 per μm at 3.30 eV, and at 4.09 eV all of them do, a spread of 0.78 eV. The first polarisation lies at 17° from c and the last at 41° from c, 25° apart. In between, the strongest absorption falls back to 1.1 per μm, at 3.67 eV.", "Up to 10 eV, the mean ε₂, smoothed by 0.1 eV, has peaks of 0.75 at 4.6 eV, 1.5 at 6.2 eV and 2.8 at 8.6 eV.", "The remaining notes are on the crystal's structure and ground state.", "The magnetic order is undecided, since the lowest states are too close to rank with confidence.", "The gap depends on the order: in r²SCAN+U and on the same k-points, another state, with opposed spins and no net moment, has a gap that is 0.13 eV wider."]}, "run_times": {"this_property": ["HSE06 single point with band energies (23 atoms, 30 k-points, bands at 5 k-points, spin-polarised): 2.2 min on 16 vCPUs (AMD EPYC).", "r²SCAN+U single point with independent-particle optics, 2 runs (23 atoms, 144 k-points, spin-polarised): 1.9 min (1 k-point for the optics, 59 empty bands) and 16 min (96 empty bands, k·p interpolation between the k-points) on 16 vCPUs (AMD EPYC).", "Together these used 5.2 vCPU-hours."]}}